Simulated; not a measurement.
{"material": "amorphous In₄₀Zn₂₉Ga₁₆Mg₁₅ oxide", "family": "amorphous oxide semiconductors", "design": {"base": "In", "second": "Mg", "second_percent": 15, "third": "Zn", "third_percent": 29, "fourth": "Ga", "fourth_percent": 16}, "nominal_atomic_percent": {"Ga": 7.02, "In": 17.54, "Mg": 6.58, "O": 56.14, "Zn": 12.72}, "method": "One cell of this glass, which learned potentials quenched from the melt and DFT then relaxed. One cell's values scatter about the glass's. Springs kept the hot anions from pairing. So fast a quench leaves more disorder than a real glass has, and the composition may really crystallise or unmix. VASP then calculated the cells in r²SCAN+rVV10 at one k-point, without spin. A cell counts as relaxed if no force is over 0.15 eV/Å. A learned potential proposes how the ions follow a strain or a field, and directions in which it slides are pinned. That can leave one cell's modulus a fifth too high. The moduli are Voigt's averages, an upper bound. Neighbours are counted within 1.32 times the cation's usual distance to its three nearest anions, and their means are over the cations. The mean bond length averages each kind of bond's median. The formation energy is from the elements' crystals and molecules, whose runs had their own cutoff and k-meshes, with no correction. The electrons' responses are plain r²SCAN's. The spectrum is of independent electrons on a finer mesh, with the empty bands raised by HSE06's shift. Tauc's line is fitted where α is 30,000 to 200,000 per cm, and no gap is given where it ends well below the cells' lowest transitions. The index is at 633 nm, from ε∞ in a finite field, with that spectrum's dispersion.", "check_against_measurements": {"summary": "Against measurements on dense films and bulk glasses of oxides and oxynitrides, this method's mean error, and its root-mean-square error in a change, were: density 1% low and 5% (45 cases); Young's modulus 18% low and 21% (29 cases); index 1% high and 3% (34 cases); dielectric constant κ 3% low and 37% (76 cases); Tauc gap 13% low and 23% (31 cases, and 1 with no value). Over amorphous materials of all sorts, they were 1% high and 2% for 50 bond lengths, and 1% high and 13% for 53 coordination numbers. No formation energy or thermal conductivity was compared.", "properties": {"density": {"bar": "met", "least_change_taken_as_resolved": "12%"}, "Young's modulus": {"bar": "missed, with an error in a change of 21% (23% among films), against a bar of 11% and 64% for predicting no change", "least_change_taken_as_resolved": "26%"}, "refractive index": {"bar": "missed, with an error in a change of 4.1% among films, against a bar of 3.5% and 19% for predicting no change", "least_change_taken_as_resolved": "7%"}, "dielectric constant κ": {"bar": "missed, with an error in a change of 37% (45% among films), against a bar of 15% and 90% for predicting no change", "least_change_taken_as_resolved": "57%"}, "mean bond length": {"bar": "missed, with an error in a change of 2.7% among films, against a bar of 2% and 22% for predicting no change", "least_change_taken_as_resolved": "4%"}, "mean coordination number": {"bar": "missed, with an error in a change of 13% (15% among films), against a bar of 10% and 69% for predicting no change", "least_change_taken_as_resolved": "17%"}}}, "atoms_in_the_cell": {"Ga": 7, "In": 17, "Mg": 7, "O": 56, "Zn": 13}, "density_g_per_cm3": 5.714, "youngs_modulus_gpa": 98.658, "mean_coordination": 4.795, "mean_bond_length_angstrom": 2.056, "formation_energy_ev_per_atom": -1.905, "bulk_modulus_gpa": 97.623, "shear_modulus_gpa": 37.046, "failures": [], "structure_from_the_learned_potential": {"cubic_cell_side_angstrom": 10.841, "positions_angstrom": {"Ga": [[10.11, 8.95, 5.893], [10.081, 0.828, 9.948], [5.962, 7.155, 10.244], [5.6, 6.062, 3.778], [8.987, 3.18, 7.552], [7.723, 9.306, 9.253], [10.473, 7.056, 3.77]], "In": [[1.302, 6.49, 6.457], [6.926, 0.488, 3.184], [9.475, 3.326, 3.946], [4.769, 10.202, 9.127], [9.438, 3.37, 0.29], [5.297, 7.811, 6.844], [2.854, 4.225, 0.833], [4.202, 2.548, 8.577], [1.612, 9.733, 0.497], [0.936, 4.047, 9.143], [4.627, 1.331, 0.996], [2.94, 7.047, 9.187], [1.512, 2.671, 5.948], [9.952, 0.809, 5.566], [4.484, 8.817, 1.373], [8.541, 6.155, 1.558], [2.257, 10.114, 7.008]], "Mg": [[6.461, 5.175, 7.494], [7.263, 1.642, 9.315], [9.797, 10.793, 2.548], [0.703, 6.427, 0.625], [7.031, 10.61, 6.412], [8.197, 5.734, 5.226], [3.67, 4.621, 6.186]], "O": [[6.198, 9.049, 5.313], [6.416, 1.986, 1.856], [6.405, 9.567, 7.936], [8.436, 0.11, 9.544], [8.922, 10.169, 6.554], [0.965, 0.784, 6.548], [2.392, 3.302, 7.867], [8.392, 4.934, 7.431], [7.635, 1.912, 7.361], [0.571, 10.495, 9.606], [1.853, 5.546, 2.156], [8.661, 4.082, 2.101], [3.6, 10.408, 0.089], [10.085, 5.315, 4.261], [5.355, 4.63, 2.379], [9.197, 7.59, 5.104], [9.779, 1.344, 0.852], [10.231, 7.302, 1.991], [2.462, 8.624, 2.167], [1.706, 4.679, 5.555], [6.312, 8.972, 10.514], [5.441, 1.206, 9.782], [0.662, 8.578, 7.096], [7.487, 3.844, 4.7], [3.316, 6.392, 7.19], [8.122, 9.713, 2.792], [10.096, 2.596, 9.0], [7.415, 6.518, 3.364], [0.967, 3.183, 0.326], [1.285, 7.41, 4.521], [4.423, 3.486, 10.517], [8.981, 8.005, 9.045], [2.089, 5.45, 10.188], [4.221, 7.249, 0.008], [3.518, 2.688, 5.14], [3.891, 0.663, 7.52], [4.769, 7.663, 3.16], [1.259, 7.963, 10.241], [5.249, 3.707, 7.173], [10.077, 2.861, 6.069], [8.906, 1.302, 3.795], [3.108, 10.123, 5.019], [6.104, 0.99, 5.113], [3.92, 5.434, 4.359], [6.943, 5.966, 0.301], [7.596, 3.344, 10.114], [10.723, 9.935, 4.415], [6.225, 6.207, 5.748], [9.887, 5.45, 10.693], [0.671, 2.738, 3.658], [3.178, 2.472, 2.042], [5.874, 6.681, 8.509], [5.023, 10.501, 2.522], [3.592, 8.821, 8.071], [0.229, 5.722, 8.054], [0.926, 0.03, 2.089]], "Zn": [[1.163, 4.652, 3.711], [4.182, 0.95, 5.505], [4.678, 9.373, 4.168], [3.962, 3.612, 3.49], [7.586, 8.373, 4.02], [2.848, 6.899, 3.268], [10.773, 8.693, 8.991], [6.879, 3.573, 2.845], [1.138, 1.953, 1.899], [6.165, 4.157, 0.27], [6.495, 2.736, 5.95], [1.682, 9.746, 3.634], [9.294, 6.058, 8.865]]}}, "structure_relaxed_by_dft": {"cubic_cell_side_angstrom": 10.817, "positions_angstrom": {"Ga": [[10.061, 8.931, 5.911], [10.089, 0.819, 9.9], [5.94, 7.129, 10.234], [5.602, 6.037, 3.759], [8.951, 3.175, 7.535], [7.696, 9.276, 9.247], [10.45, 7.079, 3.755]], "In": [[1.292, 6.49, 6.431], [6.907, 0.476, 3.191], [9.458, 3.323, 3.927], [4.747, 10.191, 9.118], [9.457, 3.353, 0.295], [5.239, 7.788, 6.814], [2.875, 4.228, 0.821], [4.201, 2.559, 8.559], [1.615, 9.705, 0.507], [0.945, 4.034, 9.104], [4.625, 1.32, 1.004], [2.948, 7.022, 9.16], [1.491, 2.672, 5.911], [9.892, 0.81, 5.568], [4.491, 8.801, 1.376], [8.55, 6.144, 1.548], [2.214, 10.118, 7.057]], "Mg": [[6.435, 5.181, 7.474], [7.255, 1.633, 9.309], [9.774, 10.76, 2.541], [0.721, 6.417, 0.615], [6.984, 10.593, 6.425], [8.182, 5.726, 5.215], [3.656, 4.608, 6.158]], "O": [[6.172, 9.038, 5.316], [6.417, 1.969, 1.847], [6.367, 9.533, 7.936], [8.428, 0.102, 9.525], [8.871, 10.15, 6.572], [0.94, 0.789, 6.516], [2.392, 3.289, 7.827], [8.362, 4.938, 7.403], [7.602, 1.89, 7.35], [0.627, 10.474, 9.542], [1.861, 5.54, 2.131], [8.65, 4.07, 2.086], [3.59, 10.393, 0.1], [10.074, 5.316, 4.219], [5.34, 4.616, 2.333], [9.164, 7.562, 5.11], [9.783, 1.319, 0.845], [10.227, 7.321, 1.965], [2.476, 8.603, 2.171], [1.697, 4.681, 5.538], [6.288, 8.952, 10.529], [5.437, 1.212, 9.78], [0.654, 8.552, 7.092], [7.47, 3.846, 4.684], [3.32, 6.402, 7.133], [8.098, 9.676, 2.774], [10.09, 2.584, 8.963], [7.423, 6.492, 3.346], [0.984, 3.17, 0.314], [1.3, 7.415, 4.502], [4.433, 3.519, 10.467], [8.958, 7.972, 9.041], [2.092, 5.436, 10.148], [4.199, 7.215, 0.032], [3.507, 2.679, 5.127], [3.87, 0.671, 7.526], [4.792, 7.654, 3.156], [1.266, 7.944, 10.227], [5.236, 3.713, 7.147], [10.04, 2.867, 6.043], [8.877, 1.299, 3.779], [3.078, 10.083, 5.056], [6.076, 0.986, 5.109], [3.912, 5.412, 4.332], [6.965, 5.953, 0.283], [7.618, 3.337, 10.083], [10.664, 9.907, 4.415], [6.209, 6.193, 5.725], [9.89, 5.435, 10.674], [0.677, 2.738, 3.65], [3.176, 2.463, 2.021], [5.81, 6.666, 8.493], [5.006, 10.487, 2.537], [3.549, 8.811, 8.087], [0.23, 5.708, 8.024], [0.925, 0.011, 2.101]], "Zn": [[1.166, 4.665, 3.688], [4.153, 0.935, 5.502], [4.638, 9.35, 4.177], [3.957, 3.587, 3.472], [7.541, 8.347, 4.014], [2.858, 6.882, 3.257], [10.751, 8.657, 8.986], [6.864, 3.556, 2.832], [1.144, 1.933, 1.891], [6.182, 4.14, 0.274], [6.467, 2.735, 5.927], [1.666, 9.702, 3.657], [9.274, 6.032, 8.849]]}}, "run_times": ["melt and quench on the learned potential PET-MAD-S 1.6 (with VASP's single points, to correct its pressure), 6 runs (96 to 100 atoms): 1,928 to 3,907 s each on 16 vCPUs (AMD EPYC, Intel Xeon).", "r²SCAN+rVV10 relaxation in VASP, 6 runs (96 to 100 atoms): 732 to 6,334 s each on 16 vCPUs (AMD EPYC, Intel Xeon).", "r²SCAN response to a field in VASP, 4 runs (96 to 100 atoms): 1,187 to 3,122 s each on 16 vCPUs (AMD EPYC, Intel Xeon).", "r²SCAN+rVV10 force constants in VASP, 4 runs (96 to 100 atoms): 1,433 to 1,857 s each on 16 vCPUs (AMD EPYC, Intel Xeon).", "r²SCAN+rVV10 elastic constants in VASP, 6 runs (96 to 100 atoms): 2,456 to 8,380 s each on 16 vCPUs (AMD EPYC, Intel Xeon).", "HSE06 levels in VASP, 4 runs (96 to 100 atoms): 242 to 376 s each on 16 vCPUs (AMD EPYC, Intel Xeon).", "r²SCAN optical spectrum in VASP, 4 runs (96 to 100 atoms): 1,798 to 2,496 s each on 16 vCPUs (AMD EPYC)."]}